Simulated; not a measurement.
{"formula": "Sr2Rh4BiAs3", "space_group": "P-4m2", "property": "plasma frequency and Fermi velocity", "method": {"name": "r²SCAN", "program": "The DFT code and BoltzTraP2 26.3.1", "known_error": "In our tests on 28 metals, its plasma frequencies missed the measured ones by 13% in the median and were mostly too high, most of all in the magnets Fe and FeSn, at 1.7 and 2.6 times the measured."}, "notes": ["BoltzTraP2 interpolated the bands from 660 irreducible k-points. The sums over the Fermi surface are at 300 K, without spin–orbit coupling. The plasma frequency is Drude's, unscreened. All electrons are taken to have one mean free path λ, which isn't calculated. Correlations that make electrons heavier are left out.", "These are the figures of the magnetic order that is given, and can change much with that order."], "caution": "The crystal's structure or ground state is in some doubt; see the notes after the results.", "structure": {"cell": {"a": 4.386, "c": 10.396}, "sites": [["Sr", "2g", 0, 0.5, 0.2422], ["Rh", "1a", 0, 0, 0], ["Rh", "1b", 0.5, 0.5, 0], ["Rh", "2g", 0, 0.5, 0.6434], ["Bi", "1c", 0.5, 0.5, 0.5], ["As", "1d", 0, 0, 0.5], ["As", "2g", 0, 0.5, 0.8779]], "relaxed_in": "r²SCAN", "starting_structure": "a calculated one from the Alexandria database"}, "values": {"plasma_frequency_eV": 3.66, "rms_fermi_velocity_1e5_m_per_s": 4.45, "resistivity_times_mean_free_path_1e-16_ohm_m2": 17.0, "lowest_plasma_frequency_eV": 2.74, "highest_plasma_frequency_eV": 4.04, "resistivity_times_mean_free_path_along_best_axis_1e-16_ohm_m2": 13.5, "resistivity_times_mean_free_path_along_worst_axis_1e-16_ohm_m2": 36.1, "spin_polarisation_of_current_percent": 10}, "ground_state": {"method": "r²SCAN", "program": "dft", "energy_above_hull_meV_per_atom": 110, "magnetic_order": "ferromagnetic", "kind_of_order_is_decided_in_this_method": false}, "notes_on_the_results": {"notes": ["The plasma frequency is 4.04 eV in the ab plane and 2.74 along c, with a root mean square of 3.66.", "The resistivity times λ is 13.5 × 10⁻¹⁶ Ω m² in the ab plane and 36.1 along c, with a harmonic mean of 17.0.", "The mean plasma frequency is 2.71 eV for the majority spin and 2.45 eV for the minority spin, which add in squares. In these sums the two spins have 0.30 and 0.22 states per eV and atom, with root-mean-square velocities of 4.32 and 4.62 × 10⁵ m/s. With one relaxation time, the current's spin polarisation is 10%, in favour of the majority spin.", "The remaining notes are on the crystal's structure and ground state.", "The magnetic order is undecided, since the lowest states are too close to rank with confidence. DFT often gives a metal weak moments that the real one lacks, so this one's may not be real."]}, "run_times": {"this_property": ["r²SCAN single point with band energies, 7 runs (10 atoms, 512 k-points, spin-polarised): from 24 s (bands at 115 k-points) to 2.1 min (bands at 660 k-points) on 16 vCPUs, summing to 11 min.", "BoltzTraP2, band interpolation and Boltzmann transport, 4 runs (10 atoms, 14 bands): from 7 s (50 irreducible k-points) to 13 s (252 irreducible k-points) on 4 vCPUs (AMD EPYC), summing to 41 s.", "Together these used 2.9 vCPU-hours."]}}